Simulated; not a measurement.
{"formula": "Ba2ScRuO6", "space_group": "Fm-3m", "property": "Mössbauer parameters", "of": {"nucleus": "99Ru"}, "method": {"name": "r²SCAN", "program": "dft", "known_error": "In our tests its isomer shifts missed 11 measured ones by 0.06 mm/s on average, of a range of 1.9."}, "notes": ["The parameters are for atoms at rest. Velocities are for the γ ray of 89.4 keV. The coupling is eQVzz, for the excited level's tabulated quadrupole moment Q of +231 mb (Stone, IAEA, INDC(NDS)-0833, 2021).", "The hyperfine field rests on the calculated magnetic order, leaves out its orbital and dipolar parts, which can be as large, and isn't given as a value. In our tests on two oxides, with parallel spins, it was 0.9 and 2.9 times the measured one.", "The isomer shift is against Ru metal, from the density at the nucleus by a straight line that is fitted to the measured shifts of 11 sites. Four of those are complex ions, which we calculated in salts of our own choice. We haven't compared this nucleus's calculated couplings with measured ones.", "The gradients are those of the magnetic state, whose order, uneven filling of the orbitals or slight distortion can give a site a gradient or an asymmetry that the structure's symmetry forbids.", "The gradient at Ru depends on how its open d shell is filled, which spin–orbit coupling, left out here, can change. In our tests on four salts of Fe with nearly degenerate d orbitals, the splittings were mostly 1.6 to 3 times too large.", "The remaining notes are on the crystal's structure and ground state.", "r²SCAN can choose the wrong magnetic order, or give one to a crystal that really has none."], "caution": "The crystal's structure or ground state is in some doubt; see the notes after the results.", "values": {"sites": {"Ru": {"isomer_shift_mm_per_s": 0.04, "quadrupole_coupling_mm_per_s": 0.0, "Vzz_1e21_V_per_m2": -0.025, "asymmetry": 0, "Vzz_axis": "along ⟨100⟩ (towards a neighbouring O)", "contact_hyperfine_field_T": null}}}, "structure": {"cell": {"a": 8.138}, "sites": [["Ba", "8c", 0.25, 0.25, 0.25], ["Sc", "4a", 0, 0, 0], ["Ru", "4b", 0.5, 0.5, 0.5], ["O", "24e", 0.2587, 0, 0]], "relaxed_in": "r²SCAN", "starting_structure": "a calculated one from the Alexandria database"}, "ground_state": {"method": "r²SCAN", "program": "dft", "energy_above_hull_meV_per_atom": 0, "magnetic_order": "antiferromagnetic"}, "notes_on_the_results": {"notes": ["At Ru the calculation gives a contact hyperfine field of size 47.8 T.", "By Löwdin's projections, Ru's d orbitals hold 5.97 electrons, and dxy + dx²−y² − (dxz + dyz)/2 − dz² is −0.01, with z along the axis of Vzz. These counts move charge from anions to cations, so they compare only between sites with like neighbours, and to about 0.03 electron. A positive imbalance makes Vzz more positive, but uneven p orbitals, which aren't counted, often outweigh it.", "The structure's symmetry would allow no gradient at Ru, but the magnetic order, or a distortion too slight to be shown, breaks that symmetry.", "The remaining notes are on the crystal's structure and ground state.", "Without a U, the gap in r²SCAN of a compound with moments on an open d shell can be several times too narrow.", "The ground state leaves out spin–orbit coupling, which is strong on Ru, and can change or remove the moments, and with them the order and any gap."]}, "run_times": {"this_property": ["r²SCAN single point with electric field gradients (20 atoms, 150 k-points, spin-polarised): 23 s on 16 vCPUs (AMD EPYC).", "r²SCAN single point (20 atoms, 150 k-points, spin-polarised): 20 s on 16 vCPUs (AMD EPYC).", "Together these used 11 vCPU-minutes."]}}